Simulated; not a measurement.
{"formula": "Sr2ScOsO6", "space_group": "P2_1/c", "property": "effective masses", "method": {"name": "r²SCAN without spin–orbit coupling or phonons, as the bare bands' conductivity masses, averaged over each edge's carriers at 300 K", "program": "The DFT code and BoltzTraP2 26.3.1", "known_error": "We have no test on magnets, whose masses depend strongly on the functional."}, "notes": ["A carrier's mass is the harmonic mean over directions.", "The distance to the next band is the least at one k-point, among the states within 0.1 eV of the edge.", "Spin–orbit coupling on its heavy atoms can change the masses markedly.", "The moments are held in their order, which a real crystal may have lost at 300 K. Another order, even of nearly the same energy, can halve or double a heavy mass.", "Values are capped at 50 mₑ. A heavier mass is only rough, and the interpolation's noise can make it far too light.", "Coordinates of k are in the reciprocal axes of the conventional cell.", "The remaining notes are on the crystal's structure and ground state.", "The magnetic orders were compared without spin–orbit coupling, which is strong on Os, and can change which is lowest.", "r²SCAN can choose the wrong magnetic order, or give one to a crystal that really has none."], "caution": "Some of these results are doubtful; see the notes after them.", "structure": {"cell": {"a": 5.665, "b": 5.646, "c": 9.781, "beta": 125.31}, "sites": [["Sr", "4e", 0.253, 0.0157, 0.7504], ["Sc", "2a", 0, 0, 0], ["Os", "2d", 0.5, 0, 0.5], ["O", "4e", 0.2079, 0.0055, 0.2575], ["O", "4e", 0.2611, 0.7202, 0.0258], ["O", "4e", 0.3064, 0.2343, 0.0258]], "relaxed_in": "r²SCAN", "starting_structure": "a calculated one from the Open Quantum Materials Database"}, "values": {"electron_mass_mₑ": 0.76, "electron_masses_by_direction_mₑ": {"along b": 0.48, "along a": 0.53, "normal to the ab plane": "over 50"}, "electron_density_of_states_mass_mₑ": 1.8, "effective_density_of_conduction_states_at_300_K_per_cm3": 5.8e+19, "conduction_bottom_at": "zone-boundary point k = (0, 0, 0.5)", "distance_to_the_next_conduction_band_of_its_spin_eV": 0.62, "hole_mass_mₑ": 2.1, "hole_masses_by_direction_mₑ": {"along b": 1.4, "along a": 1.4, "normal to the ab plane": "over 50"}, "hole_density_of_states_mass_mₑ": 3.7, "effective_density_of_valence_states_at_300_K_per_cm3": 1.8e+20, "valence_top_at": "zone-boundary point k = (0.5, 0.5, −0.5)", "distance_to_the_next_valence_band_of_its_spin_eV": 0.31}, "ground_state": {"method": "r²SCAN", "program": "dft", "energy_above_hull_meV_per_atom": 0, "magnetic_order": "antiferromagnetic"}, "notes_on_the_results": {"notes": ["Electrons, whose edge lies at the zone-boundary point k = (0, 0, 0.5): 0.48 mₑ along b, 0.53 along a and 600 normal to the ab plane, with a harmonic mean of 0.76. Their density-of-states mass, with all bands and valleys, is 1.75 mₑ. At the edge's own wavevector, the next band of its spin lies 0.77 eV higher. Among the states within 0.1 eV of the edge, that vertical distance falls to about 0.62 eV.", "Holes, whose edge lies at the zone-boundary point k = (0.5, 0.5, −0.5): 1.38 mₑ along b, 1.41 along a and 1100 normal to the ab plane, with a harmonic mean of 2.09. Their density-of-states mass, with all bands and valleys, is 3.70 mₑ. At the edge's own wavevector, the next band of its spin lies 0.84 eV lower. Among the states within 0.1 eV of the edge, that vertical distance falls to about 0.31 eV.", "The gap of these bands, 0.60 eV, is well under HSE06's, 1.80, but HSE06 can overstate the gaps of such compounds, so either may be the nearer.", "The real crystal may be a metal, without these band edges.", "The remaining notes are on the crystal's structure and ground state.", "Without a U, the gap in r²SCAN of a compound with moments on an open d shell can be several times too narrow."]}, "run_times": {"this_property": ["r²SCAN single point with band energies, 5 runs (20 atoms, 150 k-points, spin-polarised): from 25 s (bands at 264 k-points) to 69 s (bands at 305 k-points) on 16 vCPUs, summing to 3.3 min.", "BoltzTraP2, band interpolation and Boltzmann transport (20 atoms, 8 bands, 639 irreducible k-points): 7 s on 4 vCPUs (AMD EPYC).", "Together these used 54 vCPU-minutes."]}}